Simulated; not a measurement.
{"formula": "KTl3Ce2Se6", "space_group": "C2/m", "property": "orbital make-up of the electronic states", "method": {"name": "r²SCAN+rVV10, with Löwdin's projections of the states", "program": "our DFT code", "known_error": "In our tests on 61 crystals, our DFT code and VASP agreed within 0.05 eV on a centre and 1 point on a share nine times in ten, but another choice of orbitals often changes a share by 10 to 60% of itself, and typically moves a centre by 0.1 eV, or by 0.3 for an early metal's d and 0.7 for a metal's p."}, "notes": ["Our DFT code projects the states on free atoms' orbitals, made orthogonal by Löwdin's method, and our own script averages over energy, so counts and shares are approximate.", "A shell's centre is the mean energy of the middle 80% of its filled states, over all its element's atoms, and its marks are the means around their 10% and 90% points. Its count includes its share of the bonds, so a formally empty shell has one too.", "Energies are from the valence-band top, and states are counted down to −12 eV, or −17 for K 3p, Tl 6s, Tl 6p, Ce 5d and Se 4p. A shell may have gaps between its marks, so its centre is a mean and needn't be a level. Weight in a distant band can pull a mark far out, and the centre too.", "The shares of the highest filled and the lowest empty state are means over any states that are degenerate with them. Those within 0.3 eV can differ, since a flatter band nearby can outweigh that state.", "The rest of the states lies in shells that aren't named, such as most elements' outer s, or in no orbital, as between the atoms. Most metals' empty p shells aren't projected on, so their neighbours' counts and shares take in part of that weight.", "The d shell of Ce is wide enough to take in part of the neighbours' states, so its weight in the filled states can be too high.", "These states are calculated without spin–orbit coupling, which would split Ce 4f, Se 4p and Tl 6p, and could mix or swap the make-up of the band edges.", "The remaining notes are on the crystal's structure and ground state.", "r²SCAN leaves the 4f electron of trivalent Ce at the Fermi level, which can make an insulator a metal. A partly filled 4f shell has several states in r²SCAN, and a calculation can end in one that is up to 0.1 eV per atom above the lowest.", "The ground state's two gaps alone don't show whether spin–orbit coupling has inverted the bands.", "With spin–orbit coupling a gap in r²SCAN+rVV10 is usually too narrow, unless the bands are inverted, so it needn't be nearer the real one than the gap without."], "caution": "The crystal's structure or ground state is in some doubt; see the notes after the results.", "values": {"filled_shells": {"K 3p": {"electrons_per_atom": 6.0, "centre_eV": -13.24, "lower_mark_eV": -13.3, "upper_mark_eV": -12.8}, "Tl 6s": {"electrons_per_atom": 1.9, "centre_eV": -4.51, "lower_mark_eV": -5.7, "upper_mark_eV": -0.8}, "Tl 6p": {"electrons_per_atom": 1.0, "centre_eV": null, "lower_mark_eV": null, "upper_mark_eV": -1.5}, "Ce 5d": {"electrons_per_atom": 2.1, "centre_eV": null, "lower_mark_eV": null, "upper_mark_eV": -1.2}, "Ce 4f": {"electrons_per_atom": 1.0, "centre_eV": -1.12, "lower_mark_eV": -2.1, "upper_mark_eV": -0.2}, "Se 4p": {"electrons_per_atom": 4.5, "centre_eV": -1.97, "lower_mark_eV": -3.6, "upper_mark_eV": -0.8}}, "shares_within_0.3_eV_of_the_valence_band_top_percent": {"Se 4p": 50, "Ce 4f": 20, "Tl 6s": 19, "Ce 5d": 7, "the rest": 3}, "shares_within_0.3_eV_of_the_conduction_band_bottom_percent": {"Ce 4f": 96, "Se 4p": 2, "Ce 5d": 1, "Tl 6p": 1}, "shares_of_the_highest_filled_state_percent": {"Se 4p": 50, "Ce 4f": 27, "Tl 6s": 17, "Ce 5d": 4, "the rest": 2}, "shares_of_the_lowest_empty_state_percent": {"Ce 4f": 99, "Tl 6p": 1}}, "structure": {"cell": {"a": 19.525, "b": 4.299, "c": 9.052, "beta": 105.04}, "sites": [["K", "2a", 0, 0, 0], ["Tl", "2c", 0, 0, 0.5], ["Tl", "4i", 0.3446, 0, 0.1736], ["Ce", "4i", 0.3309, 0, 0.6727], ["Se", "4i", 0.1775, 0, 0.1205], ["Se", "4i", 0.1762, 0, 0.5535], ["Se", "4i", 0.4731, 0, 0.7317]], "relaxed_in": "r²SCAN+rVV10", "starting_structure": "a calculated one from the Alexandria database"}, "ground_state": {"method": "r²SCAN+rVV10", "program": "our DFT code", "energy_above_hull_meV_per_atom": 55, "magnetic_order": "none"}, "notes_on_the_results": {"notes": ["Part of Tl 6p lies far down, among the s bands, which pull its lower mark down to −12.1 eV, and can pull its centre too, which comes out at −3.84 eV, so neither is given as a value.", "Part of Ce 5d lies far down, among the s bands, which pull its lower mark down to −11.3 eV, and can pull its centre too, which comes out at −3.24 eV, so neither is given as a value.", "The highest energy at which K 3p holds most of the states is −13.12 eV, and the next band begins 0.20 eV above that.", "The remaining notes are on the crystal's structure and ground state.", "In r²SCAN+rVV10, a gap as narrow as this crystal's is often half the real one, or less.", "Its Ce comes out tetravalent, with no moment, which is doubtful in a compound without N, O, F or Cl: in our tests Ce was trivalent in all 30 such compounds that had a gap and a measured structure, though most of their formulas ask for that. So the real crystal, if it exists, may have moments on Ce, and then a narrower gap or none, whatever the method's usual error."]}, "run_times": {"this_property": ["Our DFT code, r²SCAN+rVV10 single point with density of states (12 atoms, 196 k-points, 1,183-point k-mesh for the density of states): 80 s on 16 vCPUs (AMD EPYC)."]}}